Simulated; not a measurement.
{"formula": "Ag3Al4", "space_group": "Imm2", "property": "optical response and colour of a metal", "method": {"name": "r²SCAN", "program": "dft", "known_error": "In our tests on 21 metals, its reflectance near 633 nm missed the measured one by 4 percentage points in the median, but by 19 to 28 in copper, TiN and AuAl₂, and in an earlier test by 38 in VN."}, "notes": ["The spectrum is that of independent particles, without local fields or spin–orbit coupling. The free electrons' damping isn't calculated, but taken as 0.1 eV. The transitions between bands are smeared by 0.1 eV, and their lifetimes, which would smooth peaks and dips, are left out.", "A reflectance is a flat surface's at normal incidence, and the colour is that of its mirror reflection in daylight. They and ε are means over polarisations. The film is free-standing and has that mean ε, and the sunlight is AM1.5G. The sphere is far smaller than the wavelength, and a value for a range is a mean over photon energy.", "r²SCAN puts the filled d bands of Ag too high, so any transitions from them begin too low, in a true metal by some tenths of an eV.", "The lowest plasmon is taken as the first energy at which ε₁ rises through zero with an ε₂ under 2, or under 5 if that zero is sharp. The strongest peak of energy loss can lie far higher. Over 8 eV ε₁ often grazes zero, so the plasmon can be many eV wide, and another zero could have counted. Its energy hasn't been tested against measurement."], "caution": "The crystal's structure or ground state is in some doubt; see the notes after the results.", "structure": {"cell": {"a": 2.948, "b": 3.931, "c": 19.802}, "sites": [["Ag", "2a", 0, 0, 0], ["Ag", "2a", 0, 0, 0.1442], ["Ag", "2a", 0, 0, 0.4216], ["Al", "2a", 0, 0, 0.2838], ["Al", "2a", 0, 0, 0.5671], ["Al", "2a", 0, 0, 0.7141], ["Al", "2a", 0, 0, 0.8551]], "relaxed_in": "r²SCAN", "starting_structure": "a calculated one from the Alexandria database"}, "values": {"unscreened_plasma_energy_of_free_electrons_eV": 7.64, "least_unscreened_plasma_energy_over_polarisations_eV": 7.2, "polarisation_of_plasmon_and_onset": "along b", "lowest_plasmon_eV": 13.9, "interband_onset_eV": null, "reflectance_percent": {"450 nm": 76, "550 nm": 76, "633 nm": 74, "650 nm": 74}, "permittivity_at_633_nm": {"ε1": -19, "ε2": 24}, "interband_ε2": {"0.5 eV": 142, "0.75 eV": 80, "1 eV": 54, "1.25 eV": 34, "1.5 eV": 22, "2 eV": 24, "3 eV": 10, "5 eV": 2.6}, "plasmonic_quality_−ε1/ε2_at_633_nm": 0.79, "colour_CIELAB": {"L*": 90, "a*": 0, "b*": 0, "C*": 1}, "sunlight_absorbed_by_an_opaque_piece_percent": 19, "daylight_through_a_10_nm_film_percent": 16, "width_of_hyperbolic_range_eV": 0.0, "absorption_of_a_small_sphere_in_water_um2_per_um3": {"400 to 700 nm": 9.1, "700 to 1350 nm": 1.8}, "mean_interband_ε2_from_800_to_2500_nm": 59}, "ground_state": {"method": "r²SCAN", "program": "dft", "energy_above_hull_meV_per_atom": 46, "magnetic_order": "none"}, "notes_on_the_results": {"notes": ["The free electrons' plasma energy is 7.64 eV (7.5 along a, 8.2 along b and 7.2 along c). The plasmon is given for light polarised along b, where the crystal conducts best. With the transitions between bands, the lowest plasmon lies at 13.90 eV, where that polarisation's ε₁ rises through zero and ε₂, with the free electrons' part, is 0.93.", "For light polarised along b, the ε₂ of the transitions between bands is already over 1 at 0.3 eV, the lowest energy that is looked at, so no onset is given. A clear window, in which it stays under 1 just above the plasmon, is looked for only where the plasmon lies under 5 eV.", "At 633 nm, depending on the polarisation, it reflects 78% along a, 73% along b and 71% along c, a contrast of 7 points.", "The absorption of a small sphere of it in water has no strong, clear peak between 0.5 and 5 eV, but rises to 171 μm² per μm³ by 5 eV. The sphere's plasmon needs ε₁ near −3.5 and a small ε₂.", "The remaining notes are on the crystal's structure and ground state.", "Another structure of this formula, one from Alexandria in space group R-3m, lies 31 meV per atom below the crystal."]}, "run_times": {"this_property": ["r²SCAN single point with independent-particle optics (7 atoms, 640 k-points, 320-point k-mesh for the optics, 72 bands, k·p interpolation between the k-points): 1.9 min on 4 vCPUs (Intel Xeon)."]}}